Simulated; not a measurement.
{"formula": "Ca4HfN4", "space_group": "P-1", "property": "orbital make-up of the electronic states", "method": {"name": "r²SCAN, with Löwdin's projections of the states", "program": "our DFT code", "known_error": "In our tests on 61 crystals, our DFT code and VASP agreed within 0.05 eV on a centre and 1 point on a share nine times in ten, but another choice of orbitals often changes a share by 10 to 60% of itself, and typically moves a centre by 0.1 eV, or by 0.3 for an early metal's d and 0.7 for a metal's p."}, "notes": ["Our DFT code projects the states on free atoms' orbitals, made orthogonal by Löwdin's method, and our own script averages over energy, so counts and shares are approximate.", "A shell's centre is the mean energy of the middle 80% of its filled states, over all its element's atoms, and its marks are the means around their 10% and 90% points. Its count includes its share of the bonds, so a formally empty shell has one too.", "What a shell has below the lowest energy that is counted, as in the 2s bands of N, O and F, is left out, so its count can be short.", "Energies are from the valence-band top, and states are counted down to −12 eV. A shell may have gaps between its marks, so its centre is a mean and needn't be a level. Weight in a distant band can pull a mark far out, and the centre too.", "The shares of the highest filled and the lowest empty state are means over any states that are degenerate with them. Those within 0.3 eV can differ, since a flatter band nearby can outweigh that state.", "The empty d shell of Ca is projected on for the shares, and not for the counts.", "The d shell of Ca is wide enough to take in part of the neighbours' states, so its weight in the filled states can be too high.", "These states are calculated without spin–orbit coupling, which would split Hf 5d.", "The remaining notes are on the crystal's structure and ground state.", "The gap in r²SCAN is typically 20 to 30% too narrow, by our tests."], "caution": "Some of these results are doubtful; see the notes after them.", "values": {"filled_shells": {"Hf 5d": {"electrons_per_atom": 2.4, "centre_eV": -1.83, "lower_mark_eV": -4.7, "upper_mark_eV": -1.2}, "N 2p": {"electrons_per_atom": 4.6, "centre_eV": -1.24, "lower_mark_eV": -2.3, "upper_mark_eV": -0.4}}, "shares_within_0.3_eV_of_the_valence_band_top_percent": {"N 2p": 85, "Ca 3d": 10, "Hf 5d": 1, "the rest": 4}, "shares_within_0.3_eV_of_the_conduction_band_bottom_percent": {"Ca 3d": 27, "N 2p": 6, "Hf 5d": 3, "the rest": 64}, "shares_of_the_highest_filled_state_percent": {"N 2p": 88, "Ca 3d": 9, "the rest": 3}, "shares_of_the_lowest_empty_state_percent": {"Ca 3d": 24, "N 2p": 3, "Hf 5d": 2, "the rest": 71}}, "structure": {"cell": {"a": 6.095, "b": 6.099, "c": 9.253, "alpha": 84.8, "beta": 70.78, "gamma": 68.45}, "sites": [["Ca", "2i", 0.0407, 0.2462, 0.4032], ["Ca", "2i", 0.2639, 0.2444, 0.9924], ["Ca", "2i", 0.3099, 0.7311, 0.8075], ["Ca", "2i", 0.4505, 0.2635, 0.5738], ["Hf", "2i", 0.1062, 0.7192, 0.2367], ["N", "2i", 0.0741, 0.4878, 0.802], ["N", "2i", 0.1848, 0.0155, 0.6159], ["N", "2i", 0.3029, 0.5141, 0.3779], ["N", "2i", 0.3061, 0.8459, 0.0477]], "relaxed_in": "r²SCAN", "starting_structure": "a calculated one from the Materials Project"}, "ground_state": {"method": "r²SCAN", "program": "our DFT code", "energy_above_hull_meV_per_atom": 0, "magnetic_order": "none"}, "notes_on_the_results": {"notes": ["The rest of the states lies in shells that aren't named, such as most elements' outer s, or in no orbital, as between the atoms. At the conduction-band bottom it is so large that the named shells are a poor description. Most metals' empty p shells aren't projected on, so their neighbours' counts and shares take in part of that weight."]}, "run_times": {"this_property": ["Our DFT code, r²SCAN single point with density of states, 2 runs (18 atoms, 75 k-points, 770-point k-mesh for the density of states): 63 to 68 s each on 16 vCPUs (AMD EPYC).", "Of these, the runs added for the analysis of the shells (methods run: r²SCAN) used 17 vCPU-minutes.", "Of these, the runs added for the analysis of the band edges (methods run: r²SCAN) used 18 vCPU-minutes.", "A calculation may also rest on runs that weren't added for it."]}}